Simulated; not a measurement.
{"property": "formation energy and charge levels of a defect in a 2D semiconductor or insulator", "host": "monolayer SnO (litharge type)", "formula": "SnO", "defect": "Si on a site of Sn", "symbol": "Si_Sn", "series": ["Atoms on a site of Sn, in monolayer SnO, with what is put in changing", "Monolayers with Si on the site of a cation, with the host changing"], "method": "Plane-wave PAW DFT in our DFT code, on a free-standing monolayer that repeats only in its plane, with no symmetry and no vibrations. r²SCAN+rVV10 made 99 rough relaxations in a cell of 64 sites at one k-point, from different sites, remade bonds, random moves and net spins, and from the lowest neutral shapes among 120 relaxations in the learned potential PET-MAD and in another. r²SCAN+rVV10 relaxed the lowest few at each charge in the main cell of 100 sites at Γ, and HSE06, which has no dispersion here, relaxed the lowest few of those, and each charge's shape at the next. r²SCAN+rVV10 also tried HSE06's lowest. rev-vdW-DF2 relaxed only r²SCAN+rVV10's lowest, or failing that HSE06's. Each of these three functionals has its own lattice, which is held. Forces were brought under 0.025 eV/Å. The charges from −2 to +2 were tried. The screened hybrid is a single point on HSE06's structure. It is r²SCAN with a share of exact exchange that follows the sheet's calculated screening, from 21% at short range to 100% at long range. Spin–orbit coupling is only in the values that name it, which are single points with any moment along the normal. Each listed charge's lowest state in the main cell was tested by our DFT code's search for lower electronic states. A charged cell is corrected to a lone defect by our own form of the dielectric-slab correction (after Komsa and others, Phys. Rev. X 4, 031044), with r²SCAN+rVV10's static polarisabilities and the far atoms' potentials.", "lab_check_and_known_error": "This kind missed its lab check for levels, sites and ionisation energies, and passed it for the type of doping. The levels were measured by tunnelling in Mo and W dichalcogenides on substrates, while these sheets are free, and are themselves uncertain by 0.1 to 0.35 eV. With spin–orbit shifts added, HSE06's one-electron levels missed 21 measured depths by 0.30 eV on average (14% of the gap, against a mark of 10%), mostly by being shallower, and ordered 87% of clearly different pairs rightly. Its charge transition levels missed 12 by 0.29 eV (15%), the screened hybrid's by 0.27 (14%), and both ordered only 55% rightly. HSE06 had the measured type of doping in 24 of 26 cases, and the site, shape or spin in 10 of 14, some of them measured on thicker crystals, and two hosts' ionisation energies missed by 3% on average. Before doubtful measurements were set aside those were 25 of 29, 10 of 15 and, for three hosts, 6%. No formation energy was checked against a measurement. In r²SCAN+rVV10, and mostly in Mo and W dichalcogenides, a cell about twice as large moved formation energies and levels by 0.02 eV on average (under 1% of the mean energy or gap), though a shallow carrier's can move by 0.2. In that functional VASP repeated 49 formation energies to 0.02 eV on average (0.7% of their mean size), and 99 levels to under 0.01 eV (0.3% of the gap). In 59 cases from across this kind, a search with three times the starts found an HSE06 state that was over 0.1 eV lower (4% of a typical gap) at 10 of 195 charges, by up to 0.85 eV, though at none in a Mo or W dichalcogenide.", "definitions": "A defect counts as named while its guests stay near their sites and no other atom leaves its own by most of a bond. Other defects of the same atoms, such as swaps, weren't searched in full. Charge transition levels are thermodynamic, between the lowest shapes and spins found at each charge, and include the weakly screened energy of charging a sheet in vacuum. Of the band gaps, only the screened hybrid's and G₀W₀'s have that energy too, so a level just beyond another method's edge (a negative depth) can be inside a free sheet's gap. The screened hybrid's depths can be a few tenths of an eV too large, as its gap is mostly wider than G₀W₀'s and lacks spin–orbit coupling. A substrate or a dielectric would narrow the gap, and make donors and acceptors shallower. A carrier spreads over the cell if its mean weight on the outer half of the atoms is over 60% of that on all. A charge that is only such a carrier isn't counted, and a method that doesn't hold a charge has no value for its levels. A defect that is positive at mid-gap acts as a donor, and one that is negative as an acceptor, while a neutral one may still be a deep trap. There two charges are given where a level lies within 0.1 eV, and a neutral defect's spread carrier counts as given up. The screening length is 2π times the in-plane polarisability. One-electron levels are Kohn–Sham eigenvalues above that method's valence band, aligned by the far atoms with no charge correction. They're among the ten bands on either side of the last filled one, less those that spread over the cell. Without spin or spin–orbit coupling each holds two electrons. HSE06's solid reservoirs have r²SCAN+rVV10's cells, which are scaled to its own minimum unless they hold layers, chains or molecules. In a limit that is rich in one of the host's elements, the monolayer sets the other's, and no further compound is considered. A method in which the monolayer is unstable against its elements has no such limits. Heights count from the bent sheet, and nearest atoms are in Å from the defect's middle, with z along the normal. Moments are Hirshfeld's. A small v is a vacancy.", "notes": ["The defects' structures include a slight distortion of the whole sheet.", "In HSE06 and r²SCAN+rVV10 neutral Si_Sn is metastable, since the same atoms are lower as another defect, which is described at the end. No barrier between them was calculated, and no other neutral value is of that form.", "Si_Sn(+2) fits the model of its charge poorly, so its correction is less sure.", "Si_Sn(-1) is counted, in r²SCAN+rVV10 and the runs that start from it, with another shape. There: One O lies 0.47 Å beyond the sheet's outer plane of atoms, with 1 Si at 1.60 Å and 1 Sn at 2.08 Å. One O lies 0.32 Å outwards and 1.35 Å sideways from a site of Sn, with 1 Si at 1.60 Å and 1 Sn at 2.08 Å. From it, that site's other neighbours are 2 O at 2.63 Å. One Si lies 0.39 Å inwards and 0.08 Å sideways from a site of Sn, with 4 O at 1.60 (×2) and 1.69 (×2) Å. Around a taken site of Sn, O–O has closed from 3.76 to 2.78 Å. A site of O is empty, and around it O–Sn is 2.18 (×2), 2.20 (×2) and 2.28 (×2) Å, against 2.21 Å in the perfect sheet. A site of O is empty, and around it O–Sn is 2.17 (×2), 2.19 (×2) and 2.27 (×2) Å, against 2.21 Å in the perfect sheet. Of the host's atoms, these have drawn together: Sn–Sn from 3.76 to 3.10 Å. Of the host's atoms, these have drawn apart: O–Sn from 2.21 to 2.68 Å, O–Sn from 2.21 to 2.69 Å, O–Sn from 2.21 to 2.70 Å, O–Sn from 2.21 to 2.86 Å and O–Sn from 2.21 to 2.87 Å. The sheet bends by 0.3 Å across the cell.", "Si_Sn(-2) fits the model of its charge poorly, so its correction is less sure.", "In HSE06 and the screened hybrid the charge -2 isn't listed as stable, since it's the lowest only at Fermi levels where the perfect sheet itself traps carriers, or within 0.05 eV of those."], "host_values": {"lattice_constants_Å": {"HSE06": [3.778], "r²SCAN+rVV10": [3.755], "rev-vdW-DF2": [3.815]}, "bonds_in_HSE06_Å": {"Sn–O": [2.22]}, "band_gap_eV": {"HSE06": 3.99, "screened hybrid": 5.62, "r²SCAN+rVV10": 3.42, "rev-vdW-DF2": 3.05, "r²SCAN+rVV10 with spin–orbit coupling": 3.41, "G₀W₀ from r²SCAN, on HSE06's structure": 5.5}, "valence_band_from_the_vacuum_eV": {"HSE06": -6.1, "screened hybrid": -7.05, "r²SCAN+rVV10": -5.85, "rev-vdW-DF2": -5.58, "r²SCAN+rVV10 with spin–orbit coupling": -5.86}, "static_screening_length_in_r²SCAN+rVV10_Å": 35.6, "carriers_trapped_by_the_perfect_sheet": {"about": "In the same cells and methods, the sheet with no defect was searched for a pair of holes or of electrons that traps itself, from joined atoms and broken bonds, and in HSE06 for a single carrier, from a few distortions. A positive depth means that they are lower trapped than in the band, and a negative one that the state is metastable. No barrier to trapping was calculated, and none of this was checked against a measurement.", "states": [{"carriers": "an electron", "structure_in_HSE06": "Of the host's atoms, these have drawn apart: O–Sn from 2.22 to 3.40 Å (×2). The sheet bends by 0.2 Å across the cell. The largest moment is 0.62 μB, on Sn.", "transition": "(0/-1)", "below_the_conduction_band_eV": {"HSE06": 0.28, "screened hybrid": 0.99}}, {"carriers": "two electrons", "structure_in_HSE06": "Of the host's atoms, these have drawn together: Sn–Sn from 3.78 to 2.96 Å. Of the host's atoms, these have drawn apart: O–Sn from 2.22 to 3.37 Å (×2) and O–Sn from 2.22 to 3.41 Å (×2). The sheet bends by 0.2 Å across the cell.", "transition": "(0/-2)", "below_the_conduction_band_eV": {"HSE06": 0.14, "screened hybrid": 0.84, "r²SCAN+rVV10": -0.21}}, {"carriers": "a hole", "structure_in_HSE06": "No bond is made or broken. The largest moment is 0.52 μB, on Sn.", "transition": "(+1/0)", "above_the_valence_band_eV": {"HSE06": 0.01, "screened hybrid": 0.78}}, {"carriers": "two holes", "structure_in_HSE06": "One O lies 0.25 Å from the sheet's middle plane, with 1 O at 1.45 Å and 2 Sn at 2.18 and 2.20 Å. A site of O is empty, and around it Sn–Sn is 3.74, 3.85, 3.89, 4.02, 4.16 and 4.33 Å, against 3.54 and 3.78 Å in the perfect sheet. Of the host's atoms, these have drawn apart: O–Sn from 2.22 to 2.68 Å and O–Sn from 2.22 to 2.90 Å. The sheet bends by 0.3 Å across the cell.", "transition": "(+2/0)", "above_the_valence_band_eV": {"HSE06": -1.02, "screened hybrid": -0.39, "r²SCAN+rVV10": -1.55}}]}, "formation_energy_eV_per_formula_unit": {"HSE06": -2.35, "r²SCAN+rVV10": -2.63, "rev-vdW-DF2": -2.62}}, "formation_energy_when_neutral_eV": {"caution": "Some of these results are doubtful; see the notes after them.", "from diamond-structure Si and α-Sn": {"HSE06": -0.96, "r²SCAN+rVV10": -0.44, "rev-vdW-DF2": -0.5}, "on the two limits": "They are lower bounds, since a guest's own compounds with the host's elements may form first, which can raise them by several eV.", "Sn-rich, with Si from diamond-structure Si": {"HSE06": -0.96, "r²SCAN+rVV10": -0.44, "rev-vdW-DF2": -0.5}, "O-rich, with Si from diamond-structure Si": {"HSE06": -3.31, "r²SCAN+rVV10": -3.07, "rev-vdW-DF2": -3.13}, "notes_on_the_results": {"caution": ["At the charge 0 the same atoms were 0.3 eV lower as another defect, in HSE06, which isn't counted."]}}, "charge_with_the_Fermi_level_at_mid_gap": {"HSE06": "+1 or 0", "screened hybrid": "+1 or 0", "r²SCAN+rVV10": "+1 or 0", "rev-vdW-DF2": "+1 or 0"}, "charges_stable_within_the_gap": {"HSE06": [2, 1, 0, -1], "screened hybrid": [2, 1, 0, -1]}, "charge_transition_levels": [{"transition": "(+2/+1)", "from_the_vacuum_eV": {"HSE06": -4.44, "screened hybrid": -4.61, "r²SCAN+rVV10": -4.68, "rev-vdW-DF2": -4.47, "r²SCAN+rVV10 with spin–orbit coupling": -4.7}, "above_the_valence_band_eV": {"HSE06": 1.66, "screened hybrid": 2.45, "r²SCAN+rVV10": 1.17, "rev-vdW-DF2": 1.12, "r²SCAN+rVV10 with spin–orbit coupling": 1.16}, "below_the_conduction_band_eV": {"HSE06": 2.33, "screened hybrid": 3.17, "r²SCAN+rVV10": 2.24, "rev-vdW-DF2": 1.93, "r²SCAN+rVV10 with spin–orbit coupling": 2.24}}, {"transition": "(+1/0)", "caution": "Some of these results are doubtful; see the notes after them.", "from_the_vacuum_eV": {"HSE06": -4.12, "screened hybrid": -4.2, "r²SCAN+rVV10": -4.14, "rev-vdW-DF2": -4.08, "r²SCAN+rVV10 with spin–orbit coupling": -4.17}, "above_the_valence_band_eV": {"HSE06": 1.98, "screened hybrid": 2.86, "r²SCAN+rVV10": 1.71, "rev-vdW-DF2": 1.5, "r²SCAN+rVV10 with spin–orbit coupling": 1.7}, "below_the_conduction_band_eV": {"HSE06": 2.01, "screened hybrid": 2.76, "r²SCAN+rVV10": 1.71, "rev-vdW-DF2": 1.55, "r²SCAN+rVV10 with spin–orbit coupling": 1.71}, "notes_on_the_results": {"caution": ["At the charge 0 the same atoms were 0.3 eV lower as another defect, in HSE06, which isn't counted."]}}, {"transition": "(0/-1)", "caution": "Some of these results are doubtful; see the notes after them.", "from_the_vacuum_eV": {"HSE06": -2.82, "screened hybrid": -2.93, "r²SCAN+rVV10": -3.05, "rev-vdW-DF2": -2.88, "r²SCAN+rVV10 with spin–orbit coupling": -3.07}, "above_the_valence_band_eV": {"HSE06": 3.28, "screened hybrid": 4.13, "r²SCAN+rVV10": 2.8, "rev-vdW-DF2": 2.7, "r²SCAN+rVV10 with spin–orbit coupling": 2.79}, "below_the_conduction_band_eV": {"HSE06": 0.71, "screened hybrid": 1.49, "r²SCAN+rVV10": 0.62, "rev-vdW-DF2": 0.35, "r²SCAN+rVV10 with spin–orbit coupling": 0.62}, "notes_on_the_results": {"caution": ["At the charge -1, r²SCAN+rVV10 has another shape or spin than HSE06, and rev-vdW-DF2 starts from that. At the charge 0 the same atoms were 0.3 eV lower as another defect, in HSE06, which isn't counted. At the charge -1 the same atoms were 0.6 eV lower as another defect, in HSE06, which isn't counted."]}}, {"transition": "(-1/-2)", "caution": "Some of these results are doubtful; see the notes after them.", "from_the_vacuum_eV": {"HSE06": -2.34, "screened hybrid": -2.39, "r²SCAN+rVV10": -2.3, "rev-vdW-DF2": -2.26, "r²SCAN+rVV10 with spin–orbit coupling": -2.33}, "above_the_valence_band_eV": {"HSE06": 3.76, "screened hybrid": 4.66, "r²SCAN+rVV10": 3.55, "rev-vdW-DF2": 3.33, "r²SCAN+rVV10 with spin–orbit coupling": 3.53}, "below_the_conduction_band_eV": {"HSE06": 0.23, "screened hybrid": 0.96, "r²SCAN+rVV10": -0.13, "rev-vdW-DF2": -0.28, "r²SCAN+rVV10 with spin–orbit coupling": -0.12}, "notes_on_the_results": {"caution": ["In HSE06 and the screened hybrid the perfect sheet's own level for trapped electrons is deeper than this one or within 0.2 eV of it, so in this step the defect holds them little better, if at all. At the charge -1, r²SCAN+rVV10 has another shape or spin than HSE06, and rev-vdW-DF2 starts from that. At the charge -1 the same atoms were 0.6 eV lower as another defect, in HSE06, which isn't counted."]}}], "agreement_of_the_methods": "HSE06, r²SCAN+rVV10 and rev-vdW-DF2 agree on the sign of the formation energy from the elements, and span 0.52 eV, or 54% of the largest. HSE06, screened hybrid, r²SCAN+rVV10 and rev-vdW-DF2 agree on its charge at mid-gap, though a level lies close to there. From the vacuum, the 4 functionals' (+2/+1) levels span 0.24 eV, or 6% of HSE06's gap. From the vacuum, the 4 functionals' (+1/0) levels span 0.12 eV, or 3% of HSE06's gap. From the vacuum, the 4 functionals' (0/-1) levels span 0.23 eV, or 6% of HSE06's gap. From the vacuum, the 4 functionals' (-1/-2) levels span 0.13 eV, or 3% of HSE06's gap.", "states": [{"charge": 2, "method": "HSE06", "net_spin_μB": 0, "structure": "One O lies 0.34 Å along the normal and 0.84 Å sideways from a site of O, with 1 Si at 1.64 Å and 2 Sn at 2.21 and 2.37 Å. From it, that site's other neighbours are 1 Sn at 3.66 Å. One O lies 1.23 Å along the normal and 0.76 Å sideways from a site of O, with 1 Si at 1.63 Å and 1 Sn at 2.07 Å. From it, that site's other neighbours are 2 Sn at 2.55 and 3.54 Å. One O lies 0.34 Å along the normal and 0.85 Å sideways from a site of O, with 1 Si at 1.64 Å and 2 Sn at 2.21 and 2.38 Å. From it, that site's other neighbours are 1 Sn at 3.66 Å. One O lies 1.21 Å along the normal and 0.75 Å sideways from a site of O, with 1 Si at 1.63 Å and 1 Sn at 2.07 Å. From it, that site's other neighbours are 2 Sn at 2.55 and 3.51 Å. One Si lies 1.50 Å inwards from a site of Sn, with 4 O at 1.63 Å and 2 Sn at 2.96 Å. Of the host's atoms, these have drawn apart: O–Sn from 2.22 to 2.67 Å, O–Sn from 2.22 to 2.68 Å and O–Sn from 2.22 to 2.82 Å (×2). The sheet bends by 0.4 Å across the cell.", "Bader_charges_e": ["O -1.55", "O -1.55", "O -1.55", "O -1.55", "Si +3.28"], "one_electron_levels_in_the_gap_eV": {"HSE06": ["3.65: empty, 72% on Sn, 28% on O", "3.70 (×2): empty, 70% on Sn, 30% on O", "3.76: empty, 67% on Sn, 33% on O", "3.86: empty, 69% on Sn, 30% on O"], "r²SCAN+rVV10 with spin–orbit coupling": ["2.97 (×2): empty", "3.05 (×2): empty", "3.10 (×4): empty", "3.28 (×2): empty"]}, "charge_correction_eV": 2.9, "nearest_atoms": ["O -0.62 1.33 0.03", "O 1.30 0.47 -1.57", "O 0.63 -1.32 0.03", "O -1.31 -0.47 -1.56", "Si 0.00 0.00 -0.70", "Sn -0.09 3.45 0.94", "Sn 0.09 -3.45 0.94", "Sn 2.24 2.25 -2.05", "Sn -2.24 -2.25 -2.05", "Sn -3.79 -0.24 0.91", "Sn 3.80 0.24 0.92", "Sn 2.06 -1.96 -1.53", "Sn -2.05 1.96 -1.53", "O -1.41 -3.52 -0.56", "O 1.42 3.52 -0.56", "O -3.69 1.38 -0.38", "O 3.70 -1.39 -0.37", "O 3.70 1.92 -0.48", "O -3.71 -1.92 -0.48", "O -2.01 3.68 -0.14", "O 2.01 -3.68 -0.14"], "next_states_found": [{"higher_by_eV": {"HSE06": 0.04}, "net_spin_μB": 0, "structure": "One O lies 0.19 Å outwards and 1.23 Å sideways from a site of Sn, with 1 Si at 1.59 Å and 1 Sn at 2.08 Å. From it, that site's other neighbours are 1 O at 2.67 Å. One O lies 1.13 Å along the normal and 1.04 Å sideways from a site of O, with 1 Si at 1.63 Å and 1 Sn at 2.05 Å. From it, that site's other neighbours are 2 Sn at 2.78 and 3.74 Å. One O lies 0.33 Å along the normal and 0.86 Å sideways from a site of O, with 1 Si at 1.64 Å and 2 Sn at 2.14 and 2.43 Å. From it, that site's other neighbours are 1 Sn at 3.20 Å. One Si lies 1.00 Å inwards and 0.27 Å sideways from a site of Sn, with 4 O at 1.59, 1.63 (×2) and 1.67 Å. A site of O is empty, and around it Sn–Sn is 3.86, 3.92 and 4.45 Å, against 3.54 and 3.78 Å in the perfect sheet. Of the host's atoms, these have drawn apart: O–Sn from 2.22 to 2.76 Å, O–Sn from 2.22 to 2.82 Å and O–Sn from 2.22 to 2.91 Å. The sheet bends by 0.4 Å across the cell."}]}, {"charge": 1, "method": "HSE06", "net_spin_μB": 1, "structure": "One O lies 0.13 Å outwards and 1.17 Å sideways from a site of Sn, with 1 Si at 1.59 Å and 1 Sn at 2.10 Å. From it, that site's other neighbours are 1 O at 2.63 Å. One O lies 0.90 Å along the normal and 0.91 Å sideways from a site of O, with 1 Si at 1.64 Å and 2 Sn at 2.09 and 2.44 Å. From it, that site's other neighbours are 1 Sn at 3.43 Å. One O lies 0.63 Å along the normal and 0.70 Å sideways from a site of O, with 1 Si at 1.66 Å and 2 Sn at 2.18 and 2.28 Å. From it, that site's other neighbours are 1 Sn at 3.41 Å. One Si lies 0.89 Å inwards and 0.09 Å sideways from a site of Sn, with 4 O at 1.59, 1.65 (×2) and 1.66 Å. A site of O is empty, and around it Sn–Sn is 3.80, 3.82 and 4.02 Å, against 3.54 and 3.78 Å in the perfect sheet. Of the host's atoms, these have drawn apart: O–Sn from 2.22 to 2.68 Å, O–Sn from 2.22 to 2.95 Å and O–Sn from 2.22 to 3.25 Å. The sheet bends by 0.5 Å across the cell.", "largest_moments_μB": ["Sn 0.59", "Sn 0.07", "Sn 0.05"], "Bader_charges_e": ["O -1.58", "O -1.56", "O -1.53", "Si +3.28"], "one_electron_levels_in_the_gap_eV": {"HSE06": ["1.88: up, filled, 77% on Sn, 22% on O", "3.55: up, empty, 70% on Sn, 29% on O", "3.70: up, empty, 72% on Sn, 28% on O", "3.77: up, empty, 70% on Sn, 29% on O", "3.88: up, empty, 71% on Sn, 29% on O", "3.34: down, empty, 75% on Sn, 25% on O", "3.57: down, empty, 69% on Sn, 30% on O", "3.76: down, empty, 70% on Sn, 30% on O", "3.85: down, empty, 72% on Sn, 28% on O"], "r²SCAN+rVV10 with spin–orbit coupling": ["1.62: filled", "2.69: empty", "2.89 (×2): empty", "3.06: empty", "3.19 (×2): empty", "3.24: empty", "3.33: empty"]}, "charge_correction_eV": 0.74, "nearest_atoms": ["O 0.83 0.80 1.05", "O 0.05 -0.52 -1.13", "O -1.81 -0.06 0.42", "Si -0.35 0.61 0.00", "O -0.76 2.09 -0.61", "Sn 2.91 0.67 1.33", "Sn -3.90 0.43 1.19", "Sn 1.87 -1.33 -1.75", "Sn -0.12 -3.20 1.01", "O 3.17 -0.88 -0.13", "Sn -2.26 -1.31 -1.31", "O -1.77 -3.05 -0.27", "O -3.92 1.99 -0.28", "O 1.52 -3.03 -0.40", "O 3.39 2.36 -0.04", "Sn -2.50 2.49 -1.75", "O -4.08 -1.43 0.00", "Sn 2.20 2.68 -1.82"], "next_states_found": [{"higher_by_eV": {"HSE06": 0.11}, "net_spin_μB": 1, "structure": "One O lies 0.33 Å outwards and 1.18 Å sideways from a site of Sn, with 1 Si at 1.59 Å and 1 Sn at 2.11 Å. From it, that site's other neighbours are 2 O at 2.63 and 2.66 Å. One O lies 0.71 Å along the normal and 0.69 Å sideways from a site of O, with 1 Si at 1.65 Å and 2 Sn at 2.22 and 2.29 Å. From it, that site's other neighbours are 1 Sn at 3.30 Å. One Si lies 0.73 Å inwards and 0.19 Å sideways from a site of Sn, with 4 O at 1.59 and 1.66 (×3) Å and 1 Sn at 3.00 Å. Around a taken site of Sn, O–O has closed from 3.78 to 2.79 Å. A site of O is empty, and around it Sn–Sn is 3.54, 3.72 and 3.75 Å, against 3.54 and 3.78 Å in the perfect sheet. Of the host's atoms, these have drawn apart: O–Sn from 2.22 to 2.86 Å and O–Sn from 2.22 to 3.02 Å. The sheet bends by 0.3 Å across the cell."}, {"higher_by_eV": {"HSE06": 0.28}, "net_spin_μB": 1, "structure": "One O lies 1.22 Å along the normal and 0.74 Å sideways from a site of O, with 1 Si at 1.64 Å and 1 Sn at 2.06 Å. From it, that site's other neighbours are 2 Sn at 2.55 and 3.53 Å. One O lies 0.35 Å along the normal and 0.85 Å sideways from a site of O, with 1 Si at 1.63 Å and 2 Sn at 2.25 and 2.42 Å. One O lies 1.25 Å along the normal and 0.69 Å sideways from a site of O, with 1 Si at 1.64 Å and 2 Sn at 2.12 and 2.42 Å. From it, that site's other neighbours are 1 Sn at 3.69 Å. One Sn lies 0.90 Å outwards and 0.59 Å sideways from a site of Sn, with 2 O at 2.12 and 2.19 Å. From it, that site's other neighbours are 1 O at 3.30 Å. One Si lies 1.50 Å inwards from a site of Sn, with 4 O at 1.64 Å and 2 Sn at 2.93 and 2.97 Å. Of the host's atoms, these have drawn apart: O–Sn from 2.22 to 3.63 Å. The sheet bends by 0.4 Å across the cell."}]}, {"charge": 0, "method": "HSE06", "net_spin_μB": 0, "structure": "One O lies 0.56 Å along the normal and 1.03 Å sideways from a site of O, with 1 Si at 1.66 Å and 2 Sn at 2.18 and 2.27 Å. From it, that site's other neighbours are 1 Sn at 3.68 Å. One O lies 0.40 Å outwards and 1.22 Å sideways from a site of Sn, with 1 Si at 1.59 Å and 1 Sn at 2.10 Å. From it, that site's other neighbours are 1 O at 2.65 Å. One O lies 0.68 Å along the normal and 0.86 Å sideways from a site of O, with 1 Si at 1.65 Å and 2 Sn at 2.20 and 2.30 Å. From it, that site's other neighbours are 1 Sn at 3.37 Å. One Si lies 0.73 Å inwards and 0.51 Å sideways from a site of Sn, with 4 O at 1.59, 1.65 (×2) and 1.67 Å and 1 Sn at 2.98 Å. A site of O is empty, and around it Sn–Sn is 3.10, 3.71 and 3.74 Å, against 3.54 and 3.78 Å in the perfect sheet. Of the host's atoms, these have drawn together: Sn–Sn from 3.78 to 3.10 Å. Of the host's atoms, these have drawn apart: O–Sn from 2.22 to 2.70 Å, O–Sn from 2.22 to 2.89 Å, O–Sn from 2.22 to 2.94 Å, O–Sn from 2.22 to 3.05 Å and O–Sn from 2.22 to 3.39 Å. The sheet bends by 0.3 Å across the cell.", "Bader_charges_e": ["O -1.55", "O -1.57", "O -1.54", "Si +3.28"], "one_electron_levels_in_the_gap_eV": {"HSE06": ["1.69: filled, 82% on Sn, 17% on O", "3.61: empty, 71% on Sn, 29% on O", "3.66: empty, 70% on Sn, 29% on O", "3.80: empty, 70% on Sn, 30% on O"], "r²SCAN+rVV10 with spin–orbit coupling": ["1.66 (×2): filled", "2.97 (×2): empty", "3.18 (×2): empty", "3.21 (×2): empty"]}, "nearest_atoms": ["O 0.12 0.71 -0.67", "O 1.18 -0.54 1.44", "O -1.49 -0.93 0.52", "Si 0.12 -0.66 0.26", "O 0.43 -2.06 -0.60", "O 3.21 1.28 0.12", "Sn 3.27 -0.36 1.50", "O -3.26 1.36 -0.20", "Sn -3.57 -0.22 1.19", "Sn 2.10 1.07 -1.72", "Sn -1.61 1.76 -1.50", "Sn -2.01 -2.06 -1.29", "O -1.45 3.40 -0.20", "Sn 0.04 3.82 1.31", "O 3.63 -1.99 0.08", "Sn 2.35 -2.02 -1.72", "O -3.82 -1.94 -0.12", "O 1.78 3.86 0.20", "O -1.95 -3.88 -0.28", "Sn 0.10 -3.96 0.93"], "next_states_found": [{"higher_by_eV": {"HSE06": 0.01}, "net_spin_μB": 0, "structure": "One O lies 0.27 Å outwards and 1.24 Å sideways from a site of Sn, with 1 Si at 1.59 Å and 1 Sn at 2.10 Å. From it, that site's other neighbours are 1 O at 2.66 Å. One O lies 0.78 Å along the normal and 0.60 Å sideways from a site of O, with 1 Si at 1.65 Å and 2 Sn at 2.15 and 2.33 Å. From it, that site's other neighbours are 1 Sn at 3.24 Å. One O lies 0.53 Å along the normal and 0.76 Å sideways from a site of O, with 1 Si at 1.65 Å and 2 Sn at 2.21 and 2.24 Å. From it, that site's other neighbours are 1 Sn at 3.29 Å. One Si lies 0.89 Å inwards and 0.28 Å sideways from a site of Sn, with 4 O at 1.59 and 1.65 (×3) Å and 1 Sn at 2.97 Å. A site of O is empty, and around it Sn–Sn is 3.11 and 3.75 (×2) Å, against 3.54 and 3.78 Å in the perfect sheet. Of the host's atoms, these have drawn together: Sn–Sn from 3.78 to 3.11 Å. Of the host's atoms, these have drawn apart: O–Sn from 2.22 to 2.73 Å, O–Sn from 2.22 to 3.20 Å, O–Sn from 2.22 to 3.28 Å and O–Sn from 2.22 to 3.33 Å. The sheet bends by 0.3 Å across the cell."}, {"higher_by_eV": {"HSE06": 0.03}, "net_spin_μB": 0, "structure": "One Sn lies 0.56 Å outwards and 0.93 Å sideways from a site of Sn, with 2 O at 2.20 and 2.32 Å and 2 Sn at 3.16 and 3.22 Å. From it, that site's other neighbours are 1 O at 3.46 Å. One O lies 0.16 Å outwards and 1.25 Å sideways from a site of Sn, with 1 Si at 1.59 Å and 1 Sn at 2.09 Å. From it, that site's other neighbours are 2 O at 2.61 and 2.83 Å. One Sn lies 0.80 Å outwards and 1.12 Å sideways from a site of Sn, with 2 O at 2.11 and 2.18 Å and 1 Sn at 3.16 Å. From it, that site's other neighbours are 1 O at 3.70 Å. One O lies 1.04 Å along the normal and 1.17 Å sideways from a site of O, with 1 Si at 1.64 Å and 2 Sn at 2.11 and 2.40 Å. From it, that site's other neighbours are 1 Sn at 3.99 Å. One Si lies 0.91 Å inwards and 0.28 Å sideways from a site of Sn, with 4 O at 1.59, 1.64 and 1.66 (×2) Å. A site of O is empty. Of the host's atoms, these have drawn apart: O–Sn from 2.22 to 2.68 Å, O–Sn from 2.22 to 3.03 Å, O–Sn from 2.22 to 3.04 Å and O–Sn from 2.22 to 3.40 Å. The sheet bends by 0.5 Å across the cell."}]}, {"charge": -1, "method": "HSE06", "net_spin_μB": 1, "structure": "One O lies 0.33 Å along the normal and 0.92 Å sideways from a site of O, with 1 Si at 1.67 Å and 2 Sn at 2.17 and 2.26 Å. From it, that site's other neighbours are 1 Sn at 3.35 Å. One O lies 0.49 Å beyond the sheet's outer plane of atoms, with 1 Si at 1.60 Å and 1 Sn at 2.06 Å. One O lies 0.26 Å outwards and 1.37 Å sideways from a site of Sn, with 1 Si at 1.60 Å and 1 Sn at 2.06 Å. From it, that site's other neighbours are 1 O at 2.63 Å. One Si lies 0.43 Å inwards and 0.38 Å sideways from a site of Sn, with 4 O at 1.60 (×2) and 1.67 (×2) Å. A site of O is empty, and around it Sn–Sn is 3.07, 3.70 and 3.72 Å, against 3.54 and 3.78 Å in the perfect sheet. A site of O is empty, and around it Sn–Sn is 3.75 (×2) and 3.78 Å, against 3.54 and 3.78 Å in the perfect sheet. Of the host's atoms, these have drawn together: Sn–Sn from 3.78 to 3.07 Å. Of the host's atoms, these have drawn apart: O–Sn from 2.22 to 2.68 Å, O–Sn from 2.22 to 2.76 Å, O–Sn from 2.22 to 2.88 Å, O–Sn from 2.22 to 2.97 Å and O–Sn from 2.22 to 3.09 Å, among others. The sheet bends by 0.2 Å across the cell.", "largest_moments_μB": ["Sn 0.57", "Sn 0.12"], "Bader_charges_e": ["O -1.54", "O -1.56", "O -1.57", "Si +3.29"], "one_electron_levels_in_the_gap_eV": {"HSE06": ["1.78: up, filled, 81% on Sn, 18% on O", "1.96: up, filled, 78% on Sn, 21% on O", "3.63: up, empty, 73% on Sn, 27% on O", "3.82 (×2): up, empty, 72% on Sn, 28% on O", "1.80: down, filled, 82% on Sn, 18% on O", "3.33: down, empty, 76% on Sn, 24% on O", "3.71: down, empty, 72% on Sn, 27% on O", "3.83: down, empty, 71% on Sn, 29% on O", "3.87: down, empty, 73% on Sn, 27% on O"], "r²SCAN+rVV10 with spin–orbit coupling": ["0.08 (×4): filled", "1.69: filled", "1.79: filled", "1.95: filled", "2.80: empty", "3.12: empty", "3.15: empty"]}, "charge_correction_eV": 0.72, "nearest_atoms": ["O 0.05 0.70 -0.43", "O 1.37 -0.41 1.56", "O -1.34 -0.76 1.26", "Si 0.11 -0.61 0.59", "O 0.38 -2.03 -0.26", "Sn -3.37 -0.40 1.39", "O -3.31 1.19 -0.03", "Sn 3.43 -0.36 1.50", "Sn 1.95 1.03 -1.60", "Sn -1.72 1.45 -1.43", "O 3.35 1.31 0.08", "O -1.60 3.27 -0.24", "Sn -0.05 3.61 1.24", "Sn 2.14 -2.03 -1.57", "O -3.77 -1.97 -0.11", "O 3.60 -2.06 0.10", "Sn -2.35 -2.27 -1.69", "O 1.70 3.72 0.14", "Sn -0.05 -3.89 0.94"], "next_states_found": [{"higher_by_eV": {"HSE06": 0.04}, "net_spin_μB": 1, "structure": "One O lies 0.46 Å beyond the sheet's outer plane of atoms, with 1 Si at 1.60 Å and 1 Sn at 2.06 Å. One O lies 0.33 Å outwards and 1.32 Å sideways from a site of Sn, with 1 Si at 1.60 Å and 1 Sn at 2.06 Å. From it, that site's other neighbours are 2 O at 2.63 Å. One Si lies 0.40 Å inwards and 0.10 Å sideways from a site of Sn, with 4 O at 1.60 (×2) and 1.68 (×2) Å. Around a taken site of Sn, O–O has closed from 3.78 to 2.75 Å. A site of O is empty, and around it Sn–Sn is 3.08 and 3.71 (×2) Å, against 3.54 and 3.78 Å in the perfect sheet. A site of O is empty, and around it Sn–Sn is 3.47 and 3.71 (×2) Å, against 3.54 and 3.78 Å in the perfect sheet. Of the host's atoms, these have drawn together: Sn–Sn from 3.78 to 3.08 Å. Of the host's atoms, these have drawn apart: O–Sn from 2.22 to 2.71 Å, O–Sn from 2.22 to 2.77 Å, O–Sn from 2.22 to 2.83 Å, O–Sn from 2.22 to 2.86 Å and O–Sn from 2.22 to 3.00 Å, among others. The sheet bends by 0.3 Å across the cell."}, {"higher_by_eV": {"HSE06": 0.1}, "net_spin_μB": 1, "structure": "One O lies 0.39 Å along the normal and 0.95 Å sideways from a site of O, with 1 Si at 1.67 Å and 2 Sn at 2.19 and 2.23 Å. From it, that site's other neighbours are 1 Sn at 3.32 Å. One O lies 0.39 Å beyond the sheet's outer plane of atoms, with 1 Si at 1.61 Å and 1 Sn at 2.06 Å. One Sn lies 0.47 Å outwards and 0.91 Å sideways from a site of Sn, with 2 O at 2.13 and 2.19 Å and 1 Sn at 3.14 Å. From it, that site's other neighbours are 1 O at 3.36 Å. One O lies 0.34 Å beyond the sheet's outer plane of atoms, with 1 Si at 1.60 Å and 1 Sn at 2.06 Å. One Si lies 0.44 Å inwards and 0.34 Å sideways from a site of Sn, with 4 O at 1.60 (×2) and 1.67 (×2) Å. A site of O is empty, and around it Sn–Sn is 3.45, 3.72 and 3.75 Å, against 3.54 and 3.78 Å in the perfect sheet. A site of O is empty, and around it Sn–Sn is 3.77 Å, against 3.54 Å in the perfect sheet. Of the host's atoms, these have drawn apart: O–Sn from 2.22 to 2.74 Å, O–Sn from 2.22 to 2.76 Å, O–Sn from 2.22 to 2.95 Å, O–Sn from 2.22 to 3.03 Å and O–Sn from 2.22 to 3.10 Å, among others. The sheet bends by 0.2 Å across the cell."}]}, {"charge": -2, "method": "HSE06", "net_spin_μB": 0, "structure": "One O lies 0.32 Å along the normal and 0.68 Å sideways from a site of O, with 1 Si at 1.67 Å and 2 Sn at 2.23 Å. From it, that site's other neighbours are 1 Sn at 3.33 Å. One O lies 0.39 Å outwards and 1.36 Å sideways from a site of Sn, with 1 Si at 1.60 Å and 1 Sn at 2.05 Å. From it, that site's other neighbours are 1 O at 2.65 Å. One O lies 0.39 Å outwards and 1.36 Å sideways from a site of Sn, with 1 Si at 1.60 Å and 1 Sn at 2.05 Å. One Si lies 0.44 Å inwards and 0.15 Å sideways from a site of Sn, with 4 O at 1.60 (×2) and 1.67 (×2) Å. A site of O is empty, and around it Sn–Sn is 3.08, 3.70 and 3.72 Å, against 3.54 and 3.78 Å in the perfect sheet. A site of O is empty, and around it Sn–Sn is 3.08, 3.70 and 3.72 Å, against 3.54 and 3.78 Å in the perfect sheet. Of the host's atoms, these have drawn together: Sn–Sn from 3.78 to 3.08 Å (×2). Of the host's atoms, these have drawn apart: O–Sn from 2.22 to 2.69 Å (×2), O–Sn from 2.22 to 2.81 Å, O–Sn from 2.22 to 2.92 Å (×2) and O–Sn from 2.22 to 3.09 Å (×2). The sheet bends by 0.4 Å across the cell.", "Bader_charges_e": ["O -1.53", "O -1.57", "O -1.57", "Si +3.28"], "one_electron_levels_in_the_gap_eV": {"HSE06": ["0.01: filled, 62% on Sn, 38% on O", "0.08 (×2): filled, 62% on Sn, 38% on O", "1.86: filled, 82% on Sn, 18% on O", "2.08: filled, 82% on Sn, 17% on O", "3.59: empty, 73% on Sn, 26% on O", "3.70: empty, 76% on Sn, 24% on O"], "r²SCAN+rVV10 with spin–orbit coupling": ["0.02 (×2): filled", "0.11 (×6): filled", "1.79 (×2): filled", "2.04 (×2): filled", "3.06 (×2): empty", "3.29 (×2): empty"]}, "charge_correction_eV": 2.96, "nearest_atoms": ["O 0.00 1.08 -0.46", "O 1.35 -0.28 1.38", "O -1.35 -0.28 1.38", "Si 0.00 -0.27 0.52", "O 0.00 -1.65 -0.45", "Sn 3.40 -0.18 1.36", "Sn -3.40 -0.18 1.36", "O 3.36 1.49 -0.03", "O -3.36 1.49 -0.03", "Sn 1.87 1.33 -1.65", "Sn -1.87 1.33 -1.65", "O -3.46 -1.83 -0.07", "O 3.46 -1.83 -0.07", "Sn -1.93 -1.75 -1.67", "Sn 1.93 -1.75 -1.67", "Sn 0.00 3.92 1.29", "O 1.74 3.87 0.11", "O -1.74 3.87 0.11"]}], "lowest_neutral_shapes_of_the_search": [{"method": "r²SCAN+rVV10, roughly, in the small cell", "above_the_lowest_eV": 0.0, "net_spin_μB": 0, "structure": "One O lies 0.48 Å along the normal and 0.87 Å sideways from a site of O, with 1 Si at 1.66 Å and 2 Sn at 2.18 and 2.28 Å. From it, that site's other neighbours are 2 O at 3.08 and 3.45 Å and 1 Sn at 3.46 Å. One O lies 0.39 Å outwards and 1.21 Å sideways from a site of Sn, with 1 Si at 1.59 Å and 1 Sn at 2.13 Å. From it, that site's other neighbours are 1 O at 2.65 Å. One O lies 0.73 Å along the normal and 0.71 Å sideways from a site of O, with 1 Si at 1.65 Å and 2 Sn at 2.21 and 2.33 Å. From it, that site's other neighbours are 3 O at 2.48, 2.66 and 2.97 Å and 1 Sn at 3.33 Å. One Si lies 0.69 Å inwards and 0.36 Å sideways from a site of Sn, with 4 O at 1.59, 1.65 (×2) and 1.68 Å and 1 Sn at 2.99 Å. A site of O is empty, and around it O–Sn is 2.17 (×2), 2.20 and 2.23 (×2) Å, against 2.21 Å in the perfect sheet. Of the host's atoms, these have drawn together: Sn–Sn from 3.76 to 3.15 Å. Of the host's atoms, these have drawn apart: O–Sn from 2.21 to 2.73 Å, O–Sn from 2.21 to 2.98 Å and O–Sn from 2.21 to 3.15 Å. The sheet bends by 0.2 Å across the cell."}, {"method": "r²SCAN+rVV10, roughly, in the small cell", "above_the_lowest_eV": 0.07, "net_spin_μB": 0, "structure": "One Sn lies 0.63 Å outwards and 0.67 Å sideways from a site of Sn, with 3 O at 2.05, 2.13 and 2.17 Å. From it, that site's other neighbours are 1 O at 3.75 Å. One O lies 0.13 Å beyond the sheet's outer plane of atoms, with 1 Si at 1.67 Å and 1 Sn at 2.05 Å. One O lies 0.88 Å along the normal and 0.68 Å sideways from a site of O, with 3 Sn at 2.08 (×2) and 2.12 Å. From it, that site's other neighbours are 3 O at 2.59, 2.64 and 2.92 Å and 1 Sn at 3.52 Å. One O lies 0.44 Å along the normal and 0.79 Å sideways from a site of O, with 3 Sn at 2.10, 2.14 and 2.16 Å. From it, that site's other neighbours are 3 O at 2.76 (×2) and 2.90 Å and 1 Sn at 2.90 Å. One Si lies 0.27 Å along the normal and 1.09 Å sideways from a site of O, with 3 O at 1.65 and 1.67 (×2) Å and 2 Sn at 2.73 and 2.96 Å. From it, that site's other neighbours are 2 O at 3.22 and 3.40 Å. A site of Sn is empty, and around it O–O is 2.84 and 3.12 Å, against 2.66 Å in the perfect sheet. Of the host's atoms, these have drawn apart: O–Sn from 2.21 to 2.70 Å, O–Sn from 2.21 to 3.06 Å and O–Sn from 2.21 to 3.25 Å. The sheet bends by 0.3 Å across the cell."}, {"method": "r²SCAN+rVV10, roughly, in the small cell", "above_the_lowest_eV": 0.08, "net_spin_μB": 0, "structure": "One Sn lies 0.56 Å outwards and 0.82 Å sideways from a site of Sn, with 2 O at 2.20 and 2.35 Å and 2 Sn at 3.16 and 3.21 Å. From it, that site's other neighbours are 1 O at 3.32 Å. One O lies 0.09 Å outwards and 1.23 Å sideways from a site of Sn, with 1 Si at 1.59 Å and 1 Sn at 2.11 Å. From it, that site's other neighbours are 2 O at 2.63 and 2.86 Å. One Sn lies 0.77 Å outwards and 0.94 Å sideways from a site of Sn, with 2 O at 2.12 and 2.21 Å and 1 Sn at 3.21 Å. From it, that site's other neighbours are 1 O at 3.43 Å. One O lies 0.98 Å along the normal and 1.01 Å sideways from a site of O, with 1 Si at 1.64 Å and 2 Sn at 2.12 and 2.35 Å. From it, that site's other neighbours are 3 O at 2.45, 3.28 and 3.39 Å and 1 Sn at 3.70 Å. One Si lies 0.91 Å inwards and 0.17 Å sideways from a site of Sn, with 4 O at 1.59, 1.64 and 1.66 (×2) Å and 1 Sn at 3.00 Å. A site of O is empty, and around it O–Sn is 2.15 and 2.19 Å, against 2.21 Å in the perfect sheet. Of the host's atoms, these have drawn apart: O–Sn from 2.21 to 2.84 Å and O–Sn from 2.21 to 3.36 Å. The sheet bends by 0.3 Å across the cell."}, {"method": "r²SCAN+rVV10, roughly, in the small cell", "above_the_lowest_eV": 0.17, "net_spin_μB": 0, "structure": "One Sn lies 0.65 Å outwards and 0.66 Å sideways from a site of Sn, with 3 O at 2.05, 2.13 and 2.16 Å. From it, that site's other neighbours are 1 O at 3.67 Å. One O lies 0.17 Å beyond the sheet's outer plane of atoms, with 1 Si at 1.67 Å and 1 Sn at 2.05 Å. One Si lies 0.23 Å along the normal and 1.07 Å sideways from a site of O, with 3 O at 1.65 and 1.67 (×2) Å and 2 Sn at 2.74 and 2.95 Å. From it, that site's other neighbours are 2 O at 3.25 and 3.38 Å. A site of Sn is empty, and around it O–O is 2.76 and 3.04 Å, against 2.66 Å in the perfect sheet. Of the host's atoms, these have drawn apart: O–Sn from 2.21 to 2.96 Å and O–Sn from 2.21 to 2.99 Å. The sheet bends by 0.3 Å across the cell."}], "the_same_neutral_atoms_as_another_defect": {"lower_by_eV": {"HSE06": 0.26, "r²SCAN+rVV10": 0.23}, "method": "HSE06", "net_spin_μB": 0, "structure": "One O lies 0.47 Å along the normal and 0.82 Å sideways from a site of O, with 1 Si at 1.66 Å and 2 Sn at 2.12 and 2.30 Å. From it, that site's other neighbours are 1 Sn at 3.18 Å. One O lies 0.51 Å outwards and 1.04 Å sideways from a site of Sn, with 1 Si at 1.59 Å and 1 Sn at 2.12 Å. From it, that site's other neighbours are 1 O at 2.75 Å. One O lies 0.90 Å along the normal and 0.91 Å sideways from a site of O, with 1 Si at 1.65 Å and 1 Sn at 2.07 Å. From it, that site's other neighbours are 2 Sn at 2.57 and 3.56 Å. One O lies 0.96 Å along the normal and 0.78 Å sideways from a site of O, with 3 Sn at 2.07 and 2.09 (×2) Å. From it, that site's other neighbours are 1 Sn at 3.60 Å. One O lies 0.45 Å along the normal and 1.05 Å sideways from a site of O, with 3 Sn at 2.08 (×2) and 2.16 Å. From it, that site's other neighbours are 1 Sn at 3.57 Å. One Si lies 0.75 Å inwards and 0.21 Å sideways from a site of Sn, with 4 O at 1.59 and 1.65 (×3) Å. A site of O is empty, and around it Sn–Sn is 3.05, 3.82 and 4.02 Å, against 3.54 and 3.78 Å in the perfect sheet. Of the host's atoms, these have drawn together: Sn–Sn from 3.54 to 3.05 Å. Of the host's atoms, these have drawn apart: O–Sn from 2.22 to 2.78 Å, O–Sn from 2.22 to 2.87 Å, O–Sn from 2.22 to 2.99 Å and O–Sn from 2.22 to 3.48 Å. The sheet bends by 0.3 Å across the cell."}, "run_times": ["r²SCAN+rVV10 single point in our DFT code (64 atoms): 26 s on 4 vCPUs (AMD EPYC).", "r²SCAN+rVV10 rough relaxations of the search, up to eight in turn, in our DFT code, 17 runs (64 atoms): 163 to 3,101 s each on 4 vCPUs (AMD EPYC 9755).", "relaxations with a learned potential, and not DFT (64 atoms): 9 s on one shared H100.", "relaxations with the learned potential PET-MAD, and not DFT (64 atoms): 203 s on 16 vCPUs (AMD EPYC).", "r²SCAN+rVV10 single point in our DFT code, 7 runs (100 atoms): 32 to 153 s each on 16 vCPUs (AMD EPYC, AMD EPYC 9755, Intel Xeon 6975P-C).", "r²SCAN+rVV10 relaxation in our DFT code, 21 runs (100 atoms): 115 to 538 s each on 16 vCPUs (AMD EPYC 9755, Intel Xeon 6975P-C, Intel Xeon Platinum 8488C).", "HSE06 single point in our DFT code (100 atoms): 16 s on one H200.", "HSE06 relaxation in our DFT code, 26 runs (100 atoms): 17 to 48 s each on one H100.", "r²SCAN+rVV10 search for a lower electronic state in our DFT code, 11 runs (100 atoms): 198 to 421 s each on 16 vCPUs (AMD EPYC 9755, Intel Xeon 6975P-C).", "HSE06 search for a lower electronic state in our DFT code, 9 runs (100 atoms): 31 to 50 s each on one H100.", "screened hybrid single point in our DFT code (100 atoms): 31 s on one H200.", "screened hybrid single point with a search for a lower electronic state in our DFT code, 5 runs (100 atoms): 50 to 105 s each on one H100.", "rev-vdW-DF2 single point in our DFT code (100 atoms): 28 s on 16 vCPUs (AMD EPYC).", "rev-vdW-DF2 relaxation with a search for a lower electronic state in our DFT code, 5 runs (100 atoms): 152 to 341 s each on 16 vCPUs (AMD EPYC 9755, Intel Xeon 6975P-C).", "r²SCAN+rVV10 spin–orbit single point in our DFT code (100 atoms): 14 s on one H100.", "r²SCAN+rVV10 spin–orbit single point with a search for a lower electronic state in our DFT code, 5 runs (100 atoms): 15 to 32 s each on one H100."]}